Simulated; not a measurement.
{"material": "amorphous Ta₀.₈Zr₀.₂O₂.₄ on SiGe₃", "family": "amorphous insulators on silicon, germanium and other cubic channels", "design": {"channel": "SiGe3", "host": "Ta", "guest": "Zr", "share": 0.2, "nitrogen": 0}, "what": "one periodic stack of amorphous Ta₀.₈Zr₀.₂O₂.₄ and SiGe₃(001), with two interfaces", "formula": "Ta28Zr7Ge64O100Si24", "method": "A stack is periodic, with two abrupt interfaces on SiGe₃(001), and has no native oxide, interlayer, hydrogen or fixed charge. The insulator has just enough extra anions to take the electrons of the faces' cut bonds. The channel is an unstrained, ordered cell of eight atoms, and not a random alloy. The insulator was melted and quenched between the faces by the learned potential PET-MAD, with every mass set to 25 u, under restraints that keep the channel whole, its back bonds free of anions, the anions apart and the film unpolarised. Then r²SCAN relaxed it for up to about eight steps at one k-point, with the channel's inner planes held, and lined up the two sides by the potentials at their atoms. The insulator's edges are medians over 6 cells of the glass alone, which PET-MAD quenched and r²SCAN relaxed. They are from PBE0 with 1/ε∞ of exact exchange, in one snapshot of PET-MAD's zero-point and 300 K vibrations. The channel's edges are HSE06's at r²SCAN's lattice, with the valence edge raised as spin–orbit coupling raises r²SCAN's. The code is our DFT code, but for the channel's lattice and spin–orbit shift and the glass's ε∞, which are VASP's.", "check_against_measurements": {"summary": "This method failed its check, against internal photoemission from one group on 12 channels and photoemission from seven groups on silicon. Between channels, a change in the insulator's conduction edge over the channel's valence edge was 0.68 eV off (root mean square), where 0.5 was allowed and predicting no change gives 0.70. A change of insulator was 0.69 eV off for electrons, against 0.64, and 0.87 for holes, against 0.92. Without silica, both were about twice as far off as predicting no change. Against internal photoemission, the conduction edges of insulators other than silica lay 0.5 eV too low on silicon, on average, and 0.5 eV too high on germanium. Barriers for holes were 0.7 eV too high on average, and Al₂O₃'s and HfO₂'s on silicon 0.9 to 2.3 eV too high. Nine of the alloy channels weren't compared, SiGe among them. The channel's gap, which the barrier for electrons subtracts, is unchecked, as are the density, the permittivity and the bonds.", "properties": {}}, "caveats": ["The potential feels no long-range field, and it sets where the ions near the interface end up, and so the interface's dipole. Melting eight pairs again in r²SCAN moved their mean barriers by up to 0.7 eV, and the standard errors leave that out.", "A stack has a gap if r²SCAN gives it over 0.3 eV at its one k-point. The others are averaged in, and the mean is unsound if they are the majority.", "By our own rule, a cell is partly crystallised if its cations' strongest Bragg peak is over half a perfect crystal's. Glassy ones have 0.15 to 0.4 of it, and some lie between.", "The hybrid's gaps of these glasses can miss those of real films by about 2 eV either way. Silica's is 9.9 eV against a measured 8.9 (Afanas'ev and Stesmans, 2000)."], "this_stack": {"electron_barrier_ev": 1.668, "hole_barrier_ev": 3.077, "r2scan_gap_at_one_k_point_ev": 0.157}, "mean_of_all_stacks": {"electron_barrier_ev": 1.253, "hole_barrier_ev": 3.492, "percent_with_a_gap": 80.0}, "partly_crystallised": false, "strongest_bragg_peak_of_the_cations": 0.222, "mean_atom_of_the_channel_faces": {"bonds_to_insulator_anions": 2.0, "bonds_to_insulator_cations": 0.0, "bonds_along_the_face": 0.0, "share_with_under_four_bonds": 0.062}, "largest_force_left_ev_angstrom": 0.152, "quench_ps": 13.8, "structure_from_learned_potential": {"lattice_angstrom": [[11.229, 0.0, 0.0], [0.0, 11.229, 0.0], [0.0, 0.0, 33.036]], "sites_fractional": [["Ge", 0.0422, 0.028, 0.4267], ["Ge", 0.22, 0.2644, 0.4257], ["Ge", 0.0173, 0.5451, 0.4181], ["Ge", 0.2447, 0.7266, 0.4294], ["Ge", 0.5231, 0.0355, 0.4233], ["Ge", 0.7441, 0.2299, 0.4266], ["Ge", 0.4574, 0.4395, 0.4249], ["Ge", 0.7343, 0.7799, 0.4343], ["Ge", 0.3654, 0.1377, 0.3833], ["Ge", 0.3758, 0.6117, 0.3843], ["Ge", 0.8829, 0.1202, 0.3832], ["Ge", 0.8582, 0.6472, 0.3843], ["Si", 0.1198, 0.3906, 0.3779], ["Si", 0.1382, 0.875, 0.3857], ["Si", 0.6272, 0.3674, 0.3843], ["Si", 0.6296, 0.8915, 0.3819], ["Si", 0.2539, 0.9992, 0.3418], ["Si", 0.2517, 0.5017, 0.3387], ["Si", 0.7559, 0.0019, 0.3398], ["Si", 0.7463, 0.5019, 0.3433], ["Ge", 0.9994, 0.2535, 0.34], ["Ge", 0.0016, 0.7591, 0.3422], ["Ge", 0.5025, 0.2498, 0.3401], ["Ge", 0.5036, 0.7518, 0.3433], ["Ge", 0.1264, 0.1236, 0.2974], ["Ge", 0.3736, 0.3764, 0.2974], ["Ge", 0.1264, 0.6236, 0.2974], ["Ge", 0.3736, 0.8764, 0.2974], ["Ge", 0.6264, 0.1236, 0.2974], ["Ge", 0.8736, 0.3764, 0.2974], ["Ge", 0.6264, 0.6236, 0.2974], ["Ge", 0.8736, 0.8764, 0.2974], ["Ge", 0.0014, 0.9986, 0.254], ["Ge", 0.2486, 0.2514, 0.254], ["Ge", 0.0014, 0.4986, 0.254], ["Ge", 0.2486, 0.7514, 0.254], ["Ge", 0.5014, 0.9986, 0.254], ["Ge", 0.7486, 0.2514, 0.254], ["Ge", 0.5014, 0.4986, 0.254], ["Ge", 0.7486, 0.7514, 0.254], ["Ge", 0.3736, 0.1236, 0.2115], ["Ge", 0.3736, 0.6236, 0.2115], ["Ge", 0.8736, 0.1236, 0.2115], ["Ge", 0.8736, 0.6236, 0.2115], ["Si", 0.1264, 0.3764, 0.2115], ["Si", 0.1264, 0.8764, 0.2115], ["Si", 0.6264, 0.3764, 0.2115], ["Si", 0.6264, 0.8764, 0.2115], ["Si", 0.2486, 0.9986, 0.17], ["Si", 0.2486, 0.4986, 0.17], ["Si", 0.7486, 0.9986, 0.17], ["Si", 0.7486, 0.4986, 0.17], ["Ge", 0.0014, 0.2514, 0.1699], ["Ge", 0.0014, 0.7514, 0.1699], ["Ge", 0.5014, 0.2514, 0.1699], ["Ge", 0.5014, 0.7514, 0.1699], ["Ge", 0.1264, 0.1236, 0.1275], ["Ge", 0.3736, 0.3764, 0.1275], ["Ge", 0.1264, 0.6236, 0.1275], ["Ge", 0.3736, 0.8764, 0.1275], ["Ge", 0.6264, 0.1236, 0.1275], ["Ge", 0.8736, 0.3764, 0.1275], ["Ge", 0.6264, 0.6236, 0.1275], ["Ge", 0.8736, 0.8764, 0.1275], ["Ge", 0.001, 0.9963, 0.0845], ["Ge", 0.2539, 0.2453, 0.0817], ["Ge", 0.0047, 0.4931, 0.083], ["Ge", 0.2556, 0.7468, 0.0856], ["Ge", 0.4995, 0.9957, 0.0844], ["Ge", 0.7562, 0.2472, 0.0852], ["Ge", 0.4979, 0.4986, 0.0851], ["Ge", 0.7532, 0.751, 0.0843], ["Ge", 0.3691, 0.1032, 0.0383], ["Ge", 0.3746, 0.6231, 0.0414], ["Ge", 0.8741, 0.118, 0.0415], ["Ge", 0.8765, 0.6207, 0.0426], ["Si", 0.1347, 0.3748, 0.0394], ["Si", 0.1319, 0.8705, 0.0466], ["Si", 0.6274, 0.3723, 0.0478], ["Si", 0.6252, 0.8744, 0.0442], ["Si", 0.2179, 0.9934, 0.9967], ["Si", 0.2413, 0.5149, 0.9981], ["Si", 0.7263, 0.013, 0.0034], ["Si", 0.7185, 0.5208, 0.0089], ["Ge", 0.0249, 0.2226, 0.0004], ["Ge", 0.0341, 0.7251, 0.0048], ["Ge", 0.5261, 0.2233, 0.0073], ["Ge", 0.5123, 0.7419, 0.9976], ["O", 0.0452, 0.486, 0.5221], ["O", 0.3118, 0.992, 0.6241], ["Ta", 0.0649, 0.6142, 0.8642], ["Zr", 0.274, 0.0692, 0.8433], ["O", 0.6783, 0.954, 0.7141], ["O", 0.9899, 0.0065, 0.4766], ["O", 0.6312, 0.1322, 0.4464], ["O", 0.0484, 0.8412, 0.6203], ["Zr", 0.662, 0.9538, 0.5756], ["O", 0.3111, 0.4586, 0.9607], ["O", 0.3682, 0.5783, 0.7109], ["O", 0.5876, 0.5928, 0.8079], ["O", 0.635, 0.118, 0.9901], ["O", 0.9899, 0.7751, 0.8833], ["O", 0.5105, 0.4816, 0.4739], ["O", 0.8065, 0.8512, 0.475], ["O", 0.1378, 0.6119, 0.9883], ["O", 0.512, 0.3867, 0.5605], ["O", 0.7014, 0.578, 0.8763], ["O", 0.9749, 0.0348, 0.5609], ["Ta", 0.7067, 0.2586, 0.8672], ["O", 0.7902, 0.5098, 0.7785], ["Ta", 0.2456, 0.8755, 0.7374], ["O", 0.5023, 0.551, 0.9169], ["Ta", 0.9972, 0.149, 0.9008], ["O", 0.2899, 0.2394, 0.8142], ["O", 0.4782, 0.1285, 0.7615], ["O", 0.835, 0.2746, 0.4669], ["O", 0.1423, 0.164, 0.8771], ["O", 0.4276, 0.2482, 0.6297], ["O", 0.4805, 0.9435, 0.4651], ["O", 0.876, 0.1818, 0.8653], ["O", 0.2118, 0.8297, 0.6842], ["Zr", 0.8502, 0.8427, 0.921], ["O", 0.9915, 0.9878, 0.9143], ["O", 0.8649, 0.805, 0.7744], ["O", 0.1698, 0.4613, 0.6851], ["O", 0.1741, 0.1117, 0.4357], ["O", 0.3261, 0.3497, 0.883], ["O", 0.3789, 0.7247, 0.6351], ["O", 0.9843, 0.6015, 0.5876], ["O", 0.552, 0.1043, 0.5793], ["O", 0.9815, 0.2486, 0.6163], ["O", 0.4836, 0.6524, 0.5345], ["Ta", 0.4633, 0.6298, 0.6694], ["Ta", 0.5813, 0.2583, 0.592], ["O", 0.1119, 0.3087, 0.4666], ["O", 0.5655, 0.335, 0.8877], ["Ta", 0.6924, 0.0788, 0.6671], ["O", 0.6027, 0.9386, 0.7963], ["O", 0.7938, 0.3613, 0.9015], ["Ta", 0.9675, 0.1852, 0.726], ["O", 0.2849, 0.047, 0.7083], ["O", 0.9782, 0.324, 0.6915], ["Ta", 0.3128, 0.4129, 0.8274], ["Zr", 0.2291, 0.8274, 0.6237], ["O", 0.7292, 0.8745, 0.8819], ["Ta", 0.535, 0.6231, 0.8629], ["O", 0.3866, 0.557, 0.8472], ["O", 0.1514, 0.4314, 0.6048], ["Ta", 0.8955, 0.9349, 0.5173], ["O", 0.4249, 0.0277, 0.8652], ["Ta", 0.9739, 0.3609, 0.4894], ["O", 0.0191, 0.0538, 0.702], ["O", 0.2694, 0.0127, 0.7847], ["O", 0.5359, 0.8738, 0.5422], ["O", 0.3459, 0.3443, 0.4474], ["Ta", 0.9316, 0.9317, 0.7446], ["Ta", 0.8878, 0.169, 0.5772], ["O", 0.1128, 0.2205, 0.7523], ["Ta", 0.8062, 0.5269, 0.9159], ["O", 0.3671, 0.2713, 0.7069], ["O", 0.2427, 0.4473, 0.7719], ["Ta", 0.939, 0.7597, 0.5891], ["O", 0.3294, 0.7511, 0.4752], ["O", 0.8809, 0.8805, 0.6924], ["Zr", 0.2905, 0.1817, 0.7546], ["Ta", 0.1374, 0.5464, 0.5648], ["O", 0.5098, 0.7812, 0.8688], ["Ta", 0.7493, 0.7859, 0.676], ["O", 0.2331, 0.9197, 0.955], ["O", 0.9698, 0.5294, 0.9002], ["O", 0.9774, 0.6357, 0.8171], ["O", 0.1341, 0.1089, 0.9909], ["O", 0.6176, 0.6197, 0.0032], ["O", 0.515, 0.0838, 0.6814], ["Ta", 0.4857, 0.7987, 0.4942], ["O", 0.8091, 0.6796, 0.9416], ["O", 0.9454, 0.2711, 0.5366], ["Zr", 0.5857, 0.949, 0.8561], ["O", 0.0166, 0.8054, 0.96], ["O", 0.665, 0.9101, 0.6392], ["Ta", 0.3475, 0.1177, 0.6588], ["O", 0.9198, 0.4895, 0.4556], ["O", 0.7357, 0.2704, 0.5741], ["O", 0.6949, 0.3142, 0.8135], ["O", 0.7948, 0.1559, 0.701], ["O", 0.8045, 0.6685, 0.7148], ["O", 0.8174, 0.7185, 0.6313], ["O", 0.9848, 0.2433, 0.9489], ["Ta", 0.4375, 0.3965, 0.9213], ["O", 0.2346, 0.714, 0.7542], ["O", 0.2041, 0.6952, 0.5801], ["O", 0.6531, 0.1064, 0.8761], ["O", 0.9945, 0.8061, 0.5358], ["O", 0.1985, 0.2103, 0.6545], ["O", 0.7832, 0.0808, 0.6177], ["O", 0.4207, 0.8695, 0.7388], ["Ta", 0.0954, 0.3353, 0.6499], ["O", 0.1639, 0.4918, 0.8453], ["Ta", 0.1313, 0.8445, 0.9112], ["O", 0.0861, 0.8959, 0.7583], ["O", 0.5104, 0.483, 0.6478], ["O", 0.6047, 0.7269, 0.4628], ["Ta", 0.6236, 0.443, 0.784], ["O", 0.1252, 0.6327, 0.4453], ["Zr", 0.5137, 0.3351, 0.6829], ["O", 0.5914, 0.716, 0.6879], ["O", 0.4674, 0.3933, 0.8005], ["O", 0.6438, 0.2507, 0.6488], ["O", 0.7875, 0.9444, 0.9672], ["Ta", 0.444, 0.4988, 0.5252], ["O", 0.8965, 0.0797, 0.7686], ["O", 0.0337, 0.584, 0.7397], ["Ta", 0.2019, 0.5529, 0.7323], ["O", 0.2829, 0.4947, 0.5338], ["O", 0.6004, 0.4136, 0.7288], ["O", 0.7675, 0.4588, 0.9686], ["Ta", 0.89, 0.634, 0.7639], ["O", 0.1924, 0.6949, 0.8964], ["O", 0.7972, 0.8378, 0.5649], ["O", 0.1878, 0.9281, 0.8679], ["O", 0.7678, 0.0456, 0.5355], ["Ta", 0.5389, 0.9839, 0.7467], ["O", 0.4779, 0.2858, 0.9618]]}, "structure_after_r2scan": {"lattice_angstrom": [[11.229, 0.0, 0.0], [0.0, 11.229, 0.0], [0.0, 0.0, 33.036]], "sites_fractional": [["Ge", 0.0335, 0.0282, 0.4235], ["Ge", 0.2187, 0.2672, 0.4219], ["Ge", 0.0132, 0.5436, 0.4147], ["Ge", 0.2395, 0.724, 0.4262], ["Ge", 0.5182, 0.0347, 0.4194], ["Ge", 0.7379, 0.2277, 0.4232], ["Ge", 0.4556, 0.4453, 0.4218], ["Ge", 0.7329, 0.7866, 0.4311], ["Ge", 0.3639, 0.1397, 0.3818], ["Ge", 0.3732, 0.6136, 0.3822], ["Ge", 0.8776, 0.1208, 0.3811], ["Ge", 0.8565, 0.651, 0.3832], ["Si", 0.1172, 0.3922, 0.376], ["Si", 0.1346, 0.8755, 0.3851], ["Si", 0.6257, 0.3709, 0.3835], ["Si", 0.6262, 0.893, 0.3796], ["Si", 0.2529, 0.9993, 0.3411], ["Si", 0.2508, 0.5011, 0.3372], ["Si", 0.7548, 0.0011, 0.3381], ["Si", 0.7465, 0.5035, 0.3424], ["Ge", 0.9988, 0.2528, 0.3389], ["Ge", 0.0021, 0.7596, 0.3411], ["Ge", 0.5033, 0.2504, 0.3394], ["Ge", 0.5029, 0.7509, 0.3416], ["Ge", 0.1264, 0.1236, 0.2974], ["Ge", 0.3736, 0.3764, 0.2974], ["Ge", 0.1264, 0.6236, 0.2974], ["Ge", 0.3736, 0.8764, 0.2974], ["Ge", 0.6264, 0.1236, 0.2974], ["Ge", 0.8736, 0.3764, 0.2974], ["Ge", 0.6264, 0.6236, 0.2974], ["Ge", 0.8736, 0.8764, 0.2974], ["Ge", 0.0014, 0.9986, 0.254], ["Ge", 0.2486, 0.2514, 0.254], ["Ge", 0.0014, 0.4986, 0.254], ["Ge", 0.2486, 0.7514, 0.254], ["Ge", 0.5014, 0.9986, 0.254], ["Ge", 0.7486, 0.2514, 0.254], ["Ge", 0.5014, 0.4986, 0.254], ["Ge", 0.7486, 0.7514, 0.254], ["Ge", 0.3736, 0.1236, 0.2115], ["Ge", 0.3736, 0.6236, 0.2115], ["Ge", 0.8736, 0.1236, 0.2115], ["Ge", 0.8736, 0.6236, 0.2115], ["Si", 0.1264, 0.3764, 0.2115], ["Si", 0.1264, 0.8764, 0.2115], ["Si", 0.6264, 0.3764, 0.2115], ["Si", 0.6264, 0.8764, 0.2115], ["Si", 0.2486, 0.9986, 0.17], ["Si", 0.2486, 0.4986, 0.17], ["Si", 0.7486, 0.9986, 0.17], ["Si", 0.7486, 0.4986, 0.17], ["Ge", 0.0014, 0.2514, 0.1699], ["Ge", 0.0014, 0.7514, 0.1699], ["Ge", 0.5014, 0.2514, 0.1699], ["Ge", 0.5014, 0.7514, 0.1699], ["Ge", 0.1264, 0.1236, 0.1275], ["Ge", 0.3736, 0.3764, 0.1275], ["Ge", 0.1264, 0.6236, 0.1275], ["Ge", 0.3736, 0.8764, 0.1275], ["Ge", 0.6264, 0.1236, 0.1275], ["Ge", 0.8736, 0.3764, 0.1275], ["Ge", 0.6264, 0.6236, 0.1275], ["Ge", 0.8736, 0.8764, 0.1275], ["Ge", 0.9999, 0.997, 0.0841], ["Ge", 0.2517, 0.2449, 0.0809], ["Ge", 0.0017, 0.4941, 0.0826], ["Ge", 0.2512, 0.7506, 0.0854], ["Ge", 0.4945, 0.0001, 0.0841], ["Ge", 0.754, 0.2496, 0.0849], ["Ge", 0.5001, 0.4959, 0.0853], ["Ge", 0.7551, 0.7482, 0.0843], ["Ge", 0.3646, 0.105, 0.0353], ["Ge", 0.3586, 0.611, 0.0425], ["Ge", 0.8707, 0.1186, 0.0409], ["Ge", 0.8728, 0.6189, 0.0397], ["Si", 0.1266, 0.3711, 0.0384], ["Si", 0.1267, 0.8708, 0.044], ["Si", 0.6248, 0.3715, 0.0451], ["Si", 0.6301, 0.883, 0.0457], ["Si", 0.2104, 0.9942, 0.9939], ["Si", 0.2267, 0.5088, 0.996], ["Si", 0.7241, 0.0187, 0.0016], ["Si", 0.7145, 0.5197, 0.0058], ["Ge", 0.0182, 0.2207, 0.9986], ["Ge", 0.0289, 0.7256, 0.0025], ["Ge", 0.521, 0.2255, 0.0042], ["Ge", 0.5168, 0.7286, 0.0149], ["O", 0.0375, 0.4866, 0.5151], ["O", 0.2942, 0.9881, 0.6213], ["Ta", 0.0472, 0.6194, 0.8591], ["Zr", 0.2533, 0.0713, 0.8409], ["O", 0.6561, 0.962, 0.7122], ["O", 0.9875, 0.0201, 0.4746], ["O", 0.6241, 0.1319, 0.4428], ["O", 0.0349, 0.8362, 0.6193], ["Zr", 0.6529, 0.9604, 0.5722], ["O", 0.2981, 0.4532, 0.9587], ["O", 0.3475, 0.5866, 0.7074], ["O", 0.5699, 0.5893, 0.8049], ["O", 0.6304, 0.1196, 0.987], ["O", 0.9754, 0.778, 0.8795], ["O", 0.5034, 0.4921, 0.4707], ["O", 0.8062, 0.8633, 0.4703], ["O", 0.1314, 0.6121, 0.9847], ["O", 0.4959, 0.3884, 0.5562], ["O", 0.6825, 0.5845, 0.8746], ["O", 0.965, 0.0448, 0.5587], ["Ta", 0.6913, 0.2611, 0.8635], ["O", 0.769, 0.5124, 0.7715], ["Ta", 0.2303, 0.8721, 0.7353], ["O", 0.4788, 0.5539, 0.9135], ["Ta", 0.9795, 0.1488, 0.8993], ["O", 0.2693, 0.2386, 0.8103], ["O", 0.4568, 0.1337, 0.7574], ["O", 0.8324, 0.2637, 0.4635], ["O", 0.1212, 0.1664, 0.8735], ["O", 0.4082, 0.2433, 0.6251], ["O", 0.4743, 0.9403, 0.4604], ["O", 0.856, 0.1761, 0.8641], ["O", 0.2089, 0.8201, 0.6817], ["Zr", 0.8383, 0.8452, 0.9186], ["O", 0.9796, 0.9868, 0.9118], ["O", 0.8432, 0.8069, 0.7678], ["O", 0.1537, 0.4632, 0.6816], ["O", 0.1668, 0.1118, 0.4252], ["O", 0.3114, 0.3487, 0.8796], ["O", 0.3587, 0.7074, 0.627], ["O", 0.9601, 0.601, 0.578], ["O", 0.5366, 0.1068, 0.5723], ["O", 0.9571, 0.2574, 0.6143], ["O", 0.4757, 0.6555, 0.5319], ["Ta", 0.443, 0.621, 0.664], ["Ta", 0.5611, 0.2595, 0.5879], ["O", 0.1088, 0.2994, 0.4641], ["O", 0.5519, 0.3439, 0.8827], ["Ta", 0.6739, 0.0809, 0.6645], ["O", 0.5868, 0.9476, 0.7959], ["O", 0.7827, 0.3664, 0.8951], ["Ta", 0.943, 0.1907, 0.7231], ["O", 0.2614, 0.0453, 0.7045], ["O", 0.9597, 0.3295, 0.6891], ["Ta", 0.293, 0.4124, 0.8245], ["Zr", 0.2148, 0.8228, 0.621], ["O", 0.7097, 0.8787, 0.882], ["Ta", 0.5163, 0.6236, 0.8596], ["O", 0.3687, 0.5557, 0.8426], ["O", 0.1279, 0.4346, 0.6013], ["Ta", 0.8906, 0.9472, 0.5144], ["O", 0.4049, 0.0298, 0.8628], ["Ta", 0.9687, 0.354, 0.485], ["O", 0.9901, 0.0643, 0.6955], ["O", 0.2474, 0.0106, 0.7818], ["O", 0.5351, 0.8768, 0.5373], ["O", 0.3414, 0.3542, 0.4441], ["Ta", 0.9068, 0.9345, 0.7378], ["Ta", 0.8692, 0.1764, 0.574], ["O", 0.0906, 0.2186, 0.7492], ["Ta", 0.792, 0.5302, 0.9125], ["O", 0.3397, 0.2669, 0.7018], ["O", 0.2276, 0.4445, 0.7671], ["Ta", 0.9318, 0.7619, 0.5832], ["O", 0.3274, 0.7468, 0.4712], ["O", 0.8517, 0.8915, 0.685], ["Zr", 0.2665, 0.1797, 0.751], ["Ta", 0.1202, 0.5459, 0.5596], ["O", 0.4897, 0.7819, 0.8628], ["Ta", 0.7319, 0.7814, 0.6684], ["O", 0.2242, 0.9183, 0.9521], ["O", 0.9543, 0.5321, 0.8947], ["O", 0.9576, 0.6399, 0.812], ["O", 0.1271, 0.1091, 0.9854], ["O", 0.6134, 0.6195, 0.9949], ["O", 0.4958, 0.0922, 0.6776], ["Ta", 0.4833, 0.7976, 0.4904], ["O", 0.8008, 0.6814, 0.9385], ["O", 0.9317, 0.2787, 0.5348], ["Zr", 0.5664, 0.9523, 0.8557], ["O", 0.0073, 0.8019, 0.9566], ["O", 0.6457, 0.9128, 0.6353], ["Ta", 0.3235, 0.118, 0.6552], ["O", 0.9135, 0.4761, 0.4493], ["O", 0.7165, 0.2728, 0.5702], ["O", 0.6808, 0.3118, 0.8088], ["O", 0.7695, 0.1658, 0.6988], ["O", 0.7937, 0.6708, 0.7078], ["O", 0.8022, 0.7186, 0.6241], ["O", 0.969, 0.242, 0.9475], ["Ta", 0.4225, 0.3967, 0.9185], ["O", 0.2153, 0.7142, 0.7542], ["O", 0.178, 0.6976, 0.5751], ["O", 0.6306, 0.1124, 0.8737], ["O", 0.9908, 0.8171, 0.5317], ["O", 0.1767, 0.2102, 0.648], ["O", 0.7665, 0.0828, 0.615], ["O", 0.4058, 0.8721, 0.7374], ["Ta", 0.0754, 0.3387, 0.6468], ["O", 0.1445, 0.4944, 0.8396], ["Ta", 0.1194, 0.8443, 0.9089], ["O", 0.0637, 0.8977, 0.7474], ["O", 0.4869, 0.4701, 0.6456], ["O", 0.6061, 0.7288, 0.46], ["Ta", 0.6034, 0.4395, 0.7807], ["O", 0.1216, 0.6288, 0.4423], ["Zr", 0.4945, 0.3221, 0.6808], ["O", 0.5749, 0.7094, 0.6783], ["O", 0.448, 0.3911, 0.797], ["O", 0.6258, 0.2495, 0.644], ["O", 0.7819, 0.9466, 0.9654], ["Ta", 0.4312, 0.5038, 0.5214], ["O", 0.875, 0.0786, 0.7642], ["O", 0.0157, 0.5845, 0.7351], ["Ta", 0.1848, 0.5538, 0.7292], ["O", 0.2696, 0.5015, 0.5306], ["O", 0.5772, 0.4105, 0.7256], ["O", 0.7571, 0.4583, 0.9643], ["Ta", 0.8717, 0.6354, 0.7588], ["O", 0.1774, 0.6962, 0.8911], ["O", 0.7923, 0.8476, 0.5605], ["O", 0.1702, 0.9292, 0.8648], ["O", 0.7595, 0.0557, 0.5325], ["Ta", 0.5216, 0.9882, 0.7463], ["O", 0.4749, 0.2868, 0.9577]]}, "definitions": "The barrier for holes is the channel's valence edge less the insulator's, and that for electrons is the insulator's conduction edge less the channel's. By our own rule, the glass's valence edge passes over one filled level for every 20 anions, which in oxides usually puts it 0.2 to 0.7 eV under the highest, and with nitrogen can put it further. Its conduction edge passes over up to as many empty levels that are spread over fewer than ten atoms.", "run_times": ["r²SCAN and HSE06 on the channel's crystal in our DFT code (8 atoms): 227 s on 16 vCPUs (AMD EPYC).", "melt, quench and vibrations of the glass with PET-MAD, 6 runs (102 atoms): 1,715 to 2,335 s each on 4 vCPUs (AMD EPYC).", "r²SCAN relaxation of the glass in our DFT code, 6 runs (102 atoms): 155 to 706 s each on 16 vCPUs (AMD EPYC, Intel Xeon).", "levels of the glass in our DFT code, once with HSE06 and twice with dielectric-dependent PBE0, 6 runs (102 atoms): 249 to 494 s each on 16 vCPUs (AMD EPYC, Intel Xeon).", "melt and quench of the insulator on the channel with PET-MAD, 10 runs (223 atoms): 534 to 1,314 s each on 16 vCPUs (AMD EPYC, Intel Xeon).", "r²SCAN relaxation of the stack in our DFT code, 10 runs (223 atoms): 188 to 430 s each on 16 vCPUs (AMD EPYC, Intel Xeon)."]}